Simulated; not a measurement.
{"formula": "Ca2V2O7", "space_group": "C2/m", "property": "Seebeck coefficient against doping and temperature", "of": {"carriers": "electrons"}, "method": {"name": "Boltzmann equation at a constant relaxation time, on r²SCAN's bands with spin–orbit coupling", "program": "The DFT code and BoltzTraP2 26.3.1", "known_error": "In our only tests with gaps over 1 eV in r²SCAN, on three oxides and TiCoSb, whose gaps reach 2.2 eV, it fell short of all 14 measured coefficients, typically by a third."}, "notes": ["BoltzTraP2 interpolated the bands from 129 k-points that symmetry leaves distinct, and misses further points near the edges by about 2 meV.", "Each mass is that of one parabolic band with as many electrons and the same conductivity or Seebeck coefficient.", "While one sign of carrier conducts, the coefficient depends on how the relaxation time changes with energy, and not on its length. The second set of values has scattering in proportion to the density of states, which in doped crystals missed measurements by more, nearly always falling short, and sometimes had the wrong sign.", "Doping only moves the Fermi level in the static crystal's bands, which is crude at 10²¹ per cm³. Phonon drag and polarons are left out, and whether the crystal can be so doped or so heated isn't calculated.", "The remaining notes are on the crystal's structure and ground state.", "In our tests on thirteen oxides of pentavalent V, the gap in r²SCAN was from 13% narrower than the measured one to 30% wider, and more often wider."], "caution": "Some of these results are doubtful; see the notes after them.", "structure": {"cell": {"a": 7.221, "b": 9.262, "c": 4.951, "beta": 102.31}, "sites": [["Ca", "4g", 0, 0.3054, 0], ["V", "4i", 0.225, 0, 0.4105], ["O", "2c", 0, 0, 0.5], ["O", "4i", 0.3864, 0, 0.7123], ["O", "8j", 0.2408, 0.1503, 0.2227]], "relaxed_in": "r²SCAN", "starting_structure": "a calculated one from the Alexandria database"}, "values": {"net_doping_per_cm3": [1e+18, 1e+19, 1e+20, 1e+21], "seebeck_coefficient_microvolt_per_K": {"300 K": [-709, -510, -315, -143], "600 K": [-803, -605, -407, -214], "900 K": [-837, -639, -440, -242]}, "seebeck_coefficient_with_scattering_by_density_of_states_microvolt_per_K": {"300 K": [-646, -448, -250, -63], "600 K": [-741, -543, -345, -153], "900 K": [-796, -597, -399, -204]}, "seebeck_coefficient_by_axis_microvolt_per_K": {"best conducting": {"300 K": [-706, -508, -312, -136], "600 K": [-796, -597, -399, -206], "900 K": [-830, -632, -434, -236]}, "second": {"300 K": [-701, -503, -308, -140], "600 K": [-806, -608, -410, -218], "900 K": [-840, -642, -444, -246]}, "third": {"300 K": [-845, -646, -449, -243], "600 K": [-862, -664, -465, -262], "900 K": [-870, -672, -473, -271]}}, "conductivity_over_relaxation_time_1e18_per_ohm_m_s": {"300 K": [0.0086, 0.085, 0.83, 6.7], "600 K": [0.0046, 0.046, 0.46, 4.1], "900 K": [0.0031, 0.031, 0.31, 2.9]}, "conductivity_over_relaxation_time_by_axis_1e18_per_ohm_m_s": {"best conducting": {"300 K": [0.016, 0.16, 1.5, 12], "600 K": [0.0081, 0.081, 0.8, 7.1], "900 K": [0.0053, 0.053, 0.52, 4.8]}, "second": {"300 K": [0.0093, 0.092, 0.89, 6.8], "600 K": [0.0049, 0.049, 0.49, 4.3], "900 K": [0.0034, 0.034, 0.33, 3.1]}, "third": {"300 K": [0.00075, 0.0075, 0.078, 1.0], "600 K": [0.00088, 0.0088, 0.088, 0.89], "900 K": [0.00073, 0.0073, 0.073, 0.72]}}, "fermi_level_above_the_conduction_band_bottom_eV": {"300 K": [-0.16, -0.1, -0.04, 0.04], "600 K": [-0.38, -0.27, -0.15, -0.02], "900 K": [-0.63, -0.45, -0.27, -0.09]}, "conductivity_mass_in_electron_masses": {"300 K": [3.3, 3.3, 3.4, 4.2], "600 K": [6.1, 6.1, 6.2, 6.9], "900 K": [9.0, 9.0, 9.1, 9.7]}, "seebeck_mass_in_electron_masses": {"300 K": [5.3, 5.3, 5.3, 5.7], "600 K": [5.5, 5.5, 5.5, 5.4], "900 K": [4.8, 4.8, 4.8, 4.6]}, "highest_power_factor_over_relaxation_time_1e10_W_per_m_K2_s": {"300 K": 14, "600 K": 19, "900 K": 17}, "doping_at_that_power_factor_per_cm3": {"300 K": 9e+20, "600 K": 1e+21, "900 K": 1e+21}, "seebeck_coefficient_at_that_power_factor_microvolt_per_K": {"300 K": -152, "600 K": -214, "900 K": -242}, "gap_of_these_bands_eV": 3.61}, "ground_state": {"method": "r²SCAN", "program": "dft", "energy_above_hull_meV_per_atom": 0, "magnetic_order": "none"}, "notes_on_the_results": {"notes": ["The bands have a gap of 3.61 eV, against a gap of 3.61 eV without spin–orbit coupling.", "Within 0.3 eV of their bottom, the conduction bands have minima at the zone-boundary point k = (0.5, 0.5, 0) (one valley), at a point near k = (0.42, 0, −0.07) (2 valleys, 0.07 eV higher) and at the zone-boundary point k = (0, 1, 0.5) (one valley, 0.07 eV higher). Here k is in the reciprocal axes of the conventional cell. Valleys with a barrier of under 15 meV between them count as one.", "The values without an axis are for grains of all orientations side by side. In so low a symmetry the axes are the conductivity's principal ones, which are found anew at each doping and temperature. It can conduct under 5% as well along the third as it does at best, so the coefficient there is of little use.", "The highest power factor is sought among the dopings of 10¹⁷ to 10²¹ per cm³ that give the coefficient the carriers' own sign, and leave the Fermi level within 0.5 eV of the gap. At 600 and 900 K it is still rising at one of those limits."]}, "run_times": {"this_property": ["r²SCAN+SOC single point with band energies, 2 runs (11 atoms, 60 k-points): 18 s (bands at 85 k-points) and 20 s (bands at 84 k-points) on 16 vCPUs (AMD EPYC).", "BoltzTraP2, band interpolation and Boltzmann transport (11 atoms, 12 bands, 129 irreducible k-points): 8 s on 4 vCPUs (AMD EPYC).", "BoltzTraP2, band interpolation and search for valleys (11 atoms, 12 bands, 129 irreducible k-points): 4 s on 4 vCPUs (AMD EPYC).", "Together these used 11 vCPU-minutes."]}}